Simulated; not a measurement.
{"formula": "InSb3", "space_group": "P4/nmm", "property": "electric field gradients and quadrupole couplings", "method": {"name": "r²SCAN+rVV10", "program": "dft", "known_error": "In our tests on 74 crystals, 83 quadrupole couplings of various elements lay typically 10% from the measured ones, and within 25% four times in five, though small ones can be far off."}, "notes": ["The gradients are for atoms at rest. Vzz is the tensor's principal value of largest size. A coupling is the size of eQVzz/h, for the isotope's tabulated quadrupole moment Q (Stone, IAEA, INDC(NDS)-0833, 2021). A site's number counts its element's sites in the structure's order.", "Spin–orbit coupling is left out, which can move the gradients at and beside In and Sb. In our tests it moved some heavy elements' by next to nothing, and Bi's in Bi₂Se₃ by over half."], "caution": "Some of these results are doubtful; see the notes after them.", "structure": {"origin_choice": 2, "cell": {"a": 6.008, "c": 6.507}, "sites": [["In", "2c", 0.25, 0.25, 0.212], ["Sb", "2c", 0.25, 0.25, 0.7622], ["Sb", "4f", 0.75, 0.25, 0.2829]], "relaxed_in": "r²SCAN+rVV10", "starting_structure": "a calculated one from the Alexandria database"}, "values": {"sites": {"In": {"Vzz_1e21_V_per_m2": -1.34, "asymmetry": 0.0, "isotope": "115In", "quadrupole_coupling_size_MHz": 25.0, "highest_NQR_line_MHz": 4.17}, "Sb1": {"Vzz_1e21_V_per_m2": -24.9, "asymmetry": 0.0, "Vzz_axis": "along c (towards a neighbouring In)", "isotope": "121Sb", "quadrupole_coupling_size_MHz": 327, "highest_NQR_line_MHz": 98.2}, "Sb2": {"Vzz_1e21_V_per_m2": -16.0, "asymmetry": 0.4, "Vzz_axis": "at right angles to c (towards a neighbouring In)", "isotope": "121Sb", "quadrupole_coupling_size_MHz": 210, "highest_NQR_line_MHz": 61.2}}}, "ground_state": {"method": "r²SCAN+rVV10", "program": "dft", "energy_above_hull_meV_per_atom": 71, "magnetic_order": "none"}, "notes_on_the_results": {"notes": ["By Löwdin's projections, Sb1's p orbital along the axis of Vzz holds 1.25 electrons, and the two across it 1.00 each on average; Sb2's p orbital along the axis of Vzz holds 1.19 electrons, and the two across it 1.02 each on average. These counts move charge from anions to cations, so they compare only between sites with like neighbours, and to about 0.03 electron. In our tests such counts followed large changes of a gradient, but not always those of about 10%.", "At In, a coarser mesh of k-points may change the gradient by up to a quarter, or by 0.04 × 10²¹ V/m² where it is small."]}, "run_times": {"this_property": ["r²SCAN+rVV10 single point with electric field gradients, 2 runs (8 atoms): 9 s (810 k-points) and 13 s (1,694 k-points) on 16 vCPUs (AMD EPYC).", "r²SCAN+rVV10 single point (8 atoms, 360 k-points): 24 s on 4 vCPUs (AMD EPYC).", "Together these used 7.5 vCPU-minutes."]}}